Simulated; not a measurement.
{"formula": "BaTcO4Br", "space_group": "C2/m", "property": "band gap", "method": {"name": "HSE06, without phonons or spin–orbit coupling, but for the values that name the coupling", "program": "dft", "known_error": "In our tests on 25 oxides of early transition metals to which it gave 2 to 4 eV, HSE06 missed the measured gap, mostly an edge of absorption, by 0.4 eV on average, and was usually too wide."}, "notes": ["HSE06's band edges were sought on its k-mesh, at points where the ground state's bands lie at or near their edges, and where its own levels pointed to a narrower gap. So a place that symmetry doesn't fix is usually taken from those bands, and is only rough.", "Coordinates of k are in the reciprocal axes of the conventional cell."], "values": {"band_gap_eV": 2.12, "gap_type": "indirect", "valence_top_at": "zone-boundary point k = (1, 0, 0)", "conduction_bottom_at": "zone-boundary point k = (0, 0, 0.5)", "least_direct_gap_eV": 2.25, "least_direct_gap_at": "near k = (0.54, 0.3, 0.03)", "band_gap_with_spin_orbit_eV": 2.08}, "structure": {"cell": {"a": 11.041, "b": 8.033, "c": 7.466, "beta": 102.29}, "sites": [["Ba", "4i", 0.2203, 0, 0.1466], ["Tc", "4i", 0.3706, 0, 0.7485], ["O", "4i", 0.2984, 0, 0.5227], ["O", "4i", 0.4733, 0, 0.236], ["O", "8j", 0.1682, 0.3285, 0.1372], ["Br", "4i", 0.0439, 0, 0.7524]], "relaxed_in": "r²SCAN+rVV10", "starting_structure": "a calculated one from the Alexandria database"}, "ground_state": {"method": "r²SCAN+rVV10", "program": "dft", "energy_above_hull_meV_per_atom": 55, "band_gap_eV": 1.44, "magnetic_order": "none"}, "notes_on_the_results": {"notes": ["The gap with spin–orbit coupling is HSE06's, less the 0.04 eV that the coupling takes from the gap in r²SCAN on this structure."]}, "run_times": {"this_property": ["HSE06 single point with band energies (14 atoms, 48 k-points, bands at 6 k-points): 27 s on 16 vCPUs (Intel Xeon).", "r²SCAN single point (14 atoms, 30 k-points): 13 s on 4 vCPUs (Intel Xeon).", "r²SCAN single point (14 atoms, 144 k-points): 12 s on 16 vCPUs (Intel Xeon).", "r²SCAN single point with band energies, 2 runs (14 atoms, 30 k-points): 12 s (bands at 75 k-points) and 22 s (bands at 66 k-points) on 16 vCPUs (Intel Xeon).", "r²SCAN single point with band energies (14 atoms, 30 k-points, bands at 15 k-points): 12 s on 4 vCPUs (Intel Xeon).", "r²SCAN+SOC single point with band energies (14 atoms, 30 k-points, with a search for the band edges over many further k-points): 20 s on 16 vCPUs (AMD EPYC).", "Together these used 26 vCPU-minutes.", "Of these, the runs added for a study of the band edges with spin–orbit coupling (methods run: r²SCAN, r²SCAN+SOC) used 19 vCPU-minutes.", "A calculation may also rest on runs that weren't added for it."]}}